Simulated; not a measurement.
{"formula": "CaAgF3", "space_group": "Cmmm", "property": "effective masses", "method": {"name": "r²SCAN without spin–orbit coupling or phonons, as the bare bands' conductivity masses, averaged over each edge's carriers at 300 K", "program": "The DFT code and BoltzTraP2 26.3.1"}, "notes": ["A carrier's mass is the harmonic mean over directions.", "The distance to the next band is the least at one k-point, among the states within 0.1 eV of the edge.", "Coordinates of k are in the reciprocal axes of the conventional cell.", "The remaining notes are on the crystal's structure and ground state.", "r²SCAN puts Cu's and Ag's filled d levels too high, so such a compound's gap is typically 1 to 2 eV too narrow, and can close."], "caution": "Some of these results are doubtful; see the notes after them.", "values": {"electron_mass_mₑ": 0.67, "electron_masses_by_direction_mₑ": {"along a": 0.62, "along b": 0.64, "along c": 0.77}, "electron_density_of_states_mass_mₑ": 0.67, "effective_density_of_conduction_states_at_300_K_per_cm3": 1.4e+19, "conduction_bottom_at": "Γ", "distance_to_the_next_conduction_band_eV": 1.97, "hole_mass_mₑ": 7.7, "hole_masses_by_direction_mₑ": {"along a": 5.1, "along b": 5.8, "along c": 48}, "hole_density_of_states_mass_mₑ": 7.1, "effective_density_of_valence_states_at_300_K_per_cm3": 4.8e+20, "valence_top_at": "zone-boundary point k = (0, 1, 0)", "distance_to_the_next_valence_band_eV": 0.62}, "structure": {"cell": {"a": 8.273, "b": 11.245, "c": 3.499}, "sites": [["Ag", "2a", 0, 0, 0], ["Ag", "2b", 0.5, 0, 0], ["Ca", "4f", 0.25, 0.25, 0.5], ["F", "4j", 0, 0.1678, 0.5], ["F", "8p", 0.2116, 0.3714, 0]], "relaxed_in": "r²SCAN", "starting_structure": "a calculated one from the Alexandria database"}, "ground_state": {"method": "r²SCAN", "program": "dft", "energy_above_hull_meV_per_atom": 121, "magnetic_order": "none"}, "notes_on_the_results": {"notes": ["The gap of these bands, 2.10 eV, is well under HSE06's with spin–orbit coupling, 3.56, so their edges may be other states than the real ones, or have other shapes.", "The remaining notes are on the crystal's structure and ground state.", "Another structure of this formula, one from Alexandria in space group Pnma, lies 52 meV per atom below the crystal."], "on_the_method": {"known_error": "We have no test on bands as narrow as its holes', whose masses depend strongly on the functional, and whose real carriers often hop as small polarons."}}, "run_times": {"this_property": ["r²SCAN single point with band energies, 2 runs (10 atoms, 72 k-points): 16 s (bands at 63 k-points) and 24 s (bands at 91 k-points) on 4 vCPUs (AMD EPYC).", "r²SCAN single point with band energies, 3 runs (10 atoms, 72 k-points): from 8 s (bands at 170 k-points) to 10 s (bands at 320 k-points) on 16 vCPUs (AMD EPYC), summing to 26 s.", "BoltzTraP2, band interpolation and Boltzmann transport (10 atoms, 2 bands, 284 irreducible k-points): 4 s on 4 vCPUs (AMD EPYC).", "Together these used 9.9 vCPU-minutes."]}}